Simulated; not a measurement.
{"formula": "Ba5Zn6", "space_group": "Cmmm", "property": "electric field gradients and quadrupole couplings", "method": {"name": "r²SCAN", "program": "dft", "known_error": "In our tests on 74 crystals, 83 quadrupole couplings of various elements lay typically 10% from the measured ones, and within 25% four times in five, though small ones can be far off."}, "notes": ["The gradients are for atoms at rest. Vzz is the tensor's principal value of largest size. A coupling is the size of eQVzz/h, for the isotope's tabulated quadrupole moment Q (Stone, IAEA, INDC(NDS)-0833, 2021). A site's number counts its element's sites in the structure's order."], "caution": "Some of these results are doubtful; see the notes after them.", "structure": {"cell": {"a": 4.653, "b": 30.112, "c": 5.214}, "sites": [["Ba", "2a", 0, 0, 0], ["Ba", "4i", 0, 0.3853, 0], ["Ba", "4j", 0, 0.1935, 0.5], ["Zn", "4i", 0, 0.2671, 0], ["Zn", "4j", 0, 0.0774, 0.5], ["Zn", "4j", 0, 0.4582, 0.5]], "relaxed_in": "r²SCAN", "starting_structure": "a calculated one from the Alexandria database"}, "values": {"sites": {"Ba1": {"Vzz_1e21_V_per_m2": -12.9, "asymmetry": 0.35, "isotope": "137Ba", "quadrupole_coupling_size_MHz": 73.4, "highest_NQR_line_MHz": 37.4}, "Ba2": {"Vzz_1e21_V_per_m2": -5.43, "asymmetry": 0.01, "isotope": "137Ba", "quadrupole_coupling_size_MHz": 31.0, "highest_NQR_line_MHz": 15.5}, "Ba3": {"Vzz_1e21_V_per_m2": -7.13, "asymmetry": 0.31, "isotope": "137Ba", "quadrupole_coupling_size_MHz": 40.7, "highest_NQR_line_MHz": 20.7}, "Zn1": {"Vzz_1e21_V_per_m2": -4.56, "asymmetry": 0.1, "Vzz_axis": "along a", "isotope": "67Zn", "quadrupole_coupling_size_MHz": 13.5, "highest_NQR_line_MHz": 4.03}, "Zn2": {"Vzz_1e21_V_per_m2": -5.32, "asymmetry": 0.78, "Vzz_axis": "along a", "isotope": "67Zn", "quadrupole_coupling_size_MHz": 15.7, "highest_NQR_line_MHz": 4.3}, "Zn3": {"Vzz_1e21_V_per_m2": -2.52, "asymmetry": 0.65, "Vzz_axis": "along a", "isotope": "67Zn", "quadrupole_coupling_size_MHz": 7.43, "highest_NQR_line_MHz": 2.09}}}, "ground_state": {"method": "r²SCAN", "program": "dft", "energy_above_hull_meV_per_atom": 30, "magnetic_order": "none"}, "notes_on_the_results": {"notes": ["At Ba1, Ba2 and Ba3, a coarser mesh of k-points may change the gradient by up to a quarter, or by 0.04 × 10²¹ V/m² where it is small."]}, "run_times": {"this_property": ["r²SCAN single point with electric field gradients, 2 runs (11 atoms): 21 s (384 k-points) and 22 s (540 k-points) on 16 vCPUs (AMD EPYC)."]}}